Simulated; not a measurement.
{"formula": "BaCu2Sn", "space_group": "R-3m", "property": "Mössbauer parameters", "of": {"nucleus": "119Sn"}, "method": {"name": "r²SCAN", "program": "dft", "known_error": "In our tests its isomer shifts missed 27 measured ones by 0.12 mm/s on average, and its splittings were typically a quarter off, and too large for tin(II)."}, "notes": ["The parameters are for atoms at rest. Velocities are for the γ ray of 23.87 keV. The splitting has the sign of eQVzz, for the excited level's tabulated quadrupole moment Q of −132 mb (Stone, IAEA, INDC(NDS)-0833, 2021).", "The isomer shift is against CaSnO₃ or SnO₂, from the density at the nucleus by a straight line that is fitted to the measured shifts of 27 sites. How well it ranks similar crystals hasn't been tested.", "Spin–orbit coupling is left out, which can move the gradients at and beside Sn. In our tests it moved some heavy elements' by next to nothing, and Bi's in Bi₂Se₃ by over half."], "values": {"sites": {"Sn": {"isomer_shift_mm_per_s": 1.53, "quadrupole_splitting_mm_per_s": -0.04, "Vzz_1e21_V_per_m2": 0.5, "asymmetry": 0, "Vzz_axis": "along c"}}}, "structure": {"cell": {"a": 4.506, "c": 16.961}, "sites": [["Ba", "3a", 0, 0, 0], ["Cu", "6c", 0, 0, 0.1876], ["Sn", "3b", 0, 0, 0.5]], "relaxed_in": "r²SCAN", "starting_structure": "a calculated one from the Alexandria database"}, "ground_state": {"method": "r²SCAN", "program": "dft", "energy_above_hull_meV_per_atom": 135, "magnetic_order": "none"}, "notes_on_the_results": {"notes": ["At Sn, a coarser mesh of k-points changes the quadrupole splitting by 0.01 mm/s.", "By Löwdin's projections, Sn's valence shell holds 1.41 s and 3.54 p electrons, of which the p orbital along the axis of Vzz holds 1.23 electrons, and the two across it 1.15 each on average. These counts move charge from anions to cations, so they compare only between sites with like neighbours, and to about 0.03 electron. In our tests an imbalance of under 0.2 electron followed the gradient poorly. In a few test crystals an s electron was worth about +3.6 mm/s of shift, and a p electron −0.4."]}, "run_times": {"this_property": ["r²SCAN single point with electric field gradients, 2 runs (4 atoms): 19 s (5,324 k-points) and 52 s (12,800 k-points) on 16 vCPUs (Intel Xeon).", "r²SCAN single point (4 atoms, 2,560 k-points): 57 s on 4 vCPUs (Intel Xeon).", "Together these used 23 vCPU-minutes."]}}